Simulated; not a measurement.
{"series": "Ions by the loss of NHtBu from SiHₙ(NHtBu)2, in the gas", "what_changes": "the number of H ligands, n", "about": "These values are gathered from the members' own records, and the series may have further members that aren't given here. A pair of members is compared in the methods that have both. The methods disagree on it if two put it in opposite orders, each by more than any stated margin, and it's otherwise too close to tell if one is within that margin. Signs are counted likewise. A percentage is null where the mean size is within the margin. Agreement between methods doesn't show that they're right.", "quantities": [{"quantity": "the threshold at 0 K of dissociative attachment, with the electron on what is lost, in eV", "methods_and_checks": ["A threshold is the least energy that an electron has to bring for the parts at rest, with no barrier or resonance calculated, and a negative one means that the step gives out energy. Single points in PySCF, in a triple-zeta basis with diffuse functions (quadruple zeta for CCSD(T)), on ωB97X-D3(BJ) structures, with a shared spin–orbit shift and, unless the value is vertical, zero-point energy. A member may never have been made. Each ion has the lowest form that any start reached. Other isomers weren't searched for, and may lie lower. Thresholds of attachment aren't checked against measurements."], "members": [{"member": "e⁻ + Si(NHtBu)2 → Si(NHtBu) + NHtBu⁻", "ωB97M-V": 3.3, "PBE0-D3(BJ)": 3.2, "r²SCAN-D4": 3.07, "B2GP-PLYP-D3(BJ)": 3.22}, {"member": "e⁻ + SiH(NHtBu)2 → SiH(NHtBu) + NHtBu⁻", "ωB97M-V": 1.62, "PBE0-D3(BJ)": 1.92, "r²SCAN-D4": 1.9, "B2GP-PLYP-D3(BJ)": 1.78}, {"member": "e⁻ + SiH2(NHtBu)2 → SiH2(NHtBu) + NHtBu⁻", "ωB97M-V": 3.63, "PBE0-D3(BJ)": 3.47, "r²SCAN-D4": 3.31, "B2GP-PLYP-D3(BJ)": 3.54}], "agreement": {"margin": 0.05, "all methods": {"on_each_member's_sign": {"agree": 3, "disagree": 0}, "on_each_pair's_order": {"agree": 3, "disagree": 0}}, "PBE0-D3(BJ) against ωB97M-V": {"on_each_member's_sign": {"agree": 3, "disagree": 0}, "on_each_pair's_order": {"agree": 3, "disagree": 0}, "mean_difference": 0.0133, "mean_absolute_difference_as_percent_of_the_mean_size": 6.5, "mean_absolute_difference_in_changes_between_members_as_percent_of_their_mean_size": 22.9}, "r²SCAN-D4 against ωB97M-V": {"on_each_member's_sign": {"agree": 3, "disagree": 0}, "on_each_pair's_order": {"agree": 3, "disagree": 0}, "mean_difference": -0.09, "mean_absolute_difference_as_percent_of_the_mean_size": 9.7, "mean_absolute_difference_in_changes_between_members_as_percent_of_their_mean_size": 29.9}, "B2GP-PLYP-D3(BJ) against ωB97M-V": {"on_each_member's_sign": {"agree": 3, "disagree": 0}, "on_each_pair's_order": {"agree": 3, "disagree": 0}, "mean_difference": -0.00333, "mean_absolute_difference_as_percent_of_the_mean_size": 3.9, "mean_absolute_difference_in_changes_between_members_as_percent_of_their_mean_size": 12.4}}}, {"quantity": "the threshold at 0 K of dissociative ionisation, in eV", "methods_and_checks": ["A threshold is the least energy that an electron has to bring for the parts at rest, with no barrier or resonance calculated, and a negative one means that the step gives out energy. Single points in PySCF, in a triple-zeta basis with diffuse functions (quadruple zeta for CCSD(T)), on ωB97X-D3(BJ) structures, with a shared spin–orbit shift and, unless the value is vertical, zero-point energy. A member may never have been made. Each ion has the lowest form that any start reached. Other isomers weren't searched for, and may lie lower. The check that follows covers only the members that are marked as within it. On 16 measured thresholds of dissociative ionisation (of halomethanes, three hydrides and three carbonyls), ωB97M-V is off by a mean of 0.25 eV (2.1%), which passes the limit of 3% that was set beforehand, as do its trends."], "members": [{"member": "e⁻ + Si(NHtBu)2 → Si(NHtBu)⁺ + NHtBu + 2 e⁻", "ωB97M-V": 10.09, "PBE0-D3(BJ)": 10.12, "r²SCAN-D4": 10.08, "B2GP-PLYP-D3(BJ)": 10.16}, {"member": "e⁻ + SiH(NHtBu)2 → SiH(NHtBu)⁺ + NHtBu + 2 e⁻", "ωB97M-V": 10.33, "PBE0-D3(BJ)": 10.3, "r²SCAN-D4": 10.2, "B2GP-PLYP-D3(BJ)": 10.32}, {"member": "e⁻ + SiH2(NHtBu)2 → SiH2(NHtBu)⁺ + NHtBu + 2 e⁻", "ωB97M-V": 10.47, "PBE0-D3(BJ)": 10.36, "r²SCAN-D4": 10.27, "B2GP-PLYP-D3(BJ)": 10.39}], "agreement": {"margin": 0.05, "all methods": {"on_each_member's_sign": {"agree": 3, "disagree": 0}, "on_each_pair's_order": {"agree": 3, "disagree": 0}}, "PBE0-D3(BJ) against ωB97M-V": {"on_each_member's_sign": {"agree": 3, "disagree": 0}, "on_each_pair's_order": {"agree": 3, "disagree": 0}, "mean_difference": -0.0367, "mean_absolute_difference_as_percent_of_the_mean_size": 0.6, "mean_absolute_difference_in_changes_between_members_as_percent_of_their_mean_size": 36.8}, "r²SCAN-D4 against ωB97M-V": {"on_each_member's_sign": {"agree": 3, "disagree": 0}, "on_each_pair's_order": {"agree": 3, "disagree": 0}, "mean_difference": -0.113, "mean_absolute_difference_as_percent_of_the_mean_size": 1.1, "mean_absolute_difference_in_changes_between_members_as_percent_of_their_mean_size": 50.0}, "B2GP-PLYP-D3(BJ) against ωB97M-V": {"on_each_member's_sign": {"agree": 3, "disagree": 0}, "on_each_pair's_order": {"agree": 3, "disagree": 0}, "mean_difference": -0.00667, "mean_absolute_difference_as_percent_of_the_mean_size": 0.5, "mean_absolute_difference_in_changes_between_members_as_percent_of_their_mean_size": 39.5}}}, {"quantity": "the threshold at 0 K of dissociative attachment, with the electron on what remains, in eV", "methods_and_checks": ["A threshold is the least energy that an electron has to bring for the parts at rest, with no barrier or resonance calculated, and a negative one means that the step gives out energy. Single points in PySCF, in a triple-zeta basis with diffuse functions (quadruple zeta for CCSD(T)), on ωB97X-D3(BJ) structures, with a shared spin–orbit shift and, unless the value is vertical, zero-point energy. A member may never have been made. Each ion has the lowest form that any start reached. Other isomers weren't searched for, and may lie lower. Thresholds of attachment aren't checked against measurements."], "members": [{"member": "e⁻ + Si(NHtBu)2 → Si(NHtBu)⁻ + NHtBu", "note": "The singlet of Si(NHtBu)⁻ lies too close to its triplet to be sure of its spin.", "ωB97M-V": 4.05, "PBE0-D3(BJ)": 3.66, "r²SCAN-D4": 3.48, "B2GP-PLYP-D3(BJ)": 3.95}, {"member": "e⁻ + SiH(NHtBu)2 → SiH(NHtBu)⁻ + NHtBu", "ωB97M-V": 2.45, "PBE0-D3(BJ)": 2.42, "r²SCAN-D4": 2.33, "B2GP-PLYP-D3(BJ)": 2.57}, {"member": "e⁻ + SiH2(NHtBu)2 → SiH2(NHtBu)⁻ + NHtBu", "ωB97M-V": 3.19, "PBE0-D3(BJ)": 3.09, "r²SCAN-D4": 2.99, "B2GP-PLYP-D3(BJ)": 3.29}], "agreement": {"margin": 0.05, "all methods": {"on_each_member's_sign": {"agree": 3, "disagree": 0}, "on_each_pair's_order": {"agree": 3, "disagree": 0}}, "PBE0-D3(BJ) against ωB97M-V": {"on_each_member's_sign": {"agree": 3, "disagree": 0}, "on_each_pair's_order": {"agree": 3, "disagree": 0}, "mean_difference": -0.173, "mean_absolute_difference_as_percent_of_the_mean_size": 5.4, "mean_absolute_difference_in_changes_between_members_as_percent_of_their_mean_size": 22.5}, "r²SCAN-D4 against ωB97M-V": {"on_each_member's_sign": {"agree": 3, "disagree": 0}, "on_each_pair's_order": {"agree": 3, "disagree": 0}, "mean_difference": -0.297, "mean_absolute_difference_as_percent_of_the_mean_size": 9.2, "mean_absolute_difference_in_changes_between_members_as_percent_of_their_mean_size": 28.1}, "B2GP-PLYP-D3(BJ) against ωB97M-V": {"on_each_member's_sign": {"agree": 3, "disagree": 0}, "on_each_pair's_order": {"agree": 3, "disagree": 0}, "mean_difference": 0.04, "mean_absolute_difference_as_percent_of_the_mean_size": 3.3, "mean_absolute_difference_in_changes_between_members_as_percent_of_their_mean_size": 13.7}}}]}